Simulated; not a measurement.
{"formula": "Na2Ti4O9", "space_group": "C2/m", "property": "orbital make-up of the electronic states", "method": {"name": "r²SCAN, with Löwdin's projections of the states", "program": "our DFT code", "known_error": "In our tests on 61 crystals, our DFT code and VASP agreed within 0.05 eV on a centre and 1 point on a share nine times in ten, but another choice of orbitals often changes a share by 10 to 60% of itself, and typically moves a centre by 0.1 eV, or by 0.3 for an early metal's d and 0.7 for a metal's p."}, "notes": ["Our DFT code projects the states on free atoms' orbitals, made orthogonal by Löwdin's method, and our own script averages over energy, so counts and shares are approximate.", "A shell's centre is the mean energy of the middle 80% of its filled states, over all its element's atoms, and its marks are the means around their 10% and 90% points. Its count includes its share of the bonds, so a formally empty shell has one too.", "What a shell has below the lowest energy that is counted, as in the 2s bands of N, O and F, is left out, so its count can be short.", "Energies are from the valence-band top, and states are counted down to −12 eV. A shell may have gaps between its marks, so its centre is a mean and needn't be a level. Weight in a distant band can pull a mark far out, and the centre too.", "The shares of the highest filled and the lowest empty state are means over any states that are degenerate with them. Those within 0.3 eV can differ, since a flatter band nearby can outweigh that state.", "The rest of the states lies in shells that aren't named, such as most elements' outer s, or in no orbital, as between the atoms. Most metals' empty p shells aren't projected on, so their neighbours' counts and shares take in part of that weight.", "The remaining notes are on the crystal's structure and ground state.", "In a wide-gap oxide of Ti, V, Nb, Ta, Mo or W, the gap in r²SCAN is typically 0 to 15% below the measured edge of absorption, by our tests."], "values": {"filled_shells": {"Ti 3d": {"electrons_per_atom": 2.0, "centre_eV": -2.68, "lower_mark_eV": -4.2, "upper_mark_eV": -0.9}, "O 2p": {"electrons_per_atom": 4.9, "centre_eV": -1.93, "lower_mark_eV": -3.9, "upper_mark_eV": -0.4}}, "shares_within_0.3_eV_of_the_valence_band_top_percent": {"O 2p": 91, "Ti 3d": 7, "the rest": 2}, "shares_within_0.3_eV_of_the_conduction_band_bottom_percent": {"Ti 3d": 91, "O 2p": 7, "the rest": 2}, "shares_of_the_highest_filled_state_percent": {"O 2p": 93, "Ti 3d": 5, "the rest": 1}, "shares_of_the_lowest_empty_state_percent": {"Ti 3d": 97, "O 2p": 2}}, "structure": {"cell": {"a": 17.257, "b": 3.709, "c": 12.065, "beta": 107.21}, "sites": [["Na", "4i", 0.0201, 0, 0.3551], ["Na", "4i", 0.0794, 0, 0.1096], ["Ti", "4i", 0.2546, 0, 0.8347], ["Ti", "4i", 0.3012, 0, 0.6048], ["Ti", "4i", 0.3472, 0, 0.3776], ["Ti", "4i", 0.3896, 0, 0.1371], ["O", "4i", 0.1428, 0, 0.8541], ["O", "4i", 0.186, 0, 0.6381], ["O", "4i", 0.2293, 0, 0.4221], ["O", "4i", 0.2705, 0, 0.2033], ["O", "4i", 0.3244, 0, 0.9729], ["O", "4i", 0.3427, 0, 0.7588], ["O", "4i", 0.3886, 0, 0.5429], ["O", "4i", 0.4307, 0, 0.3218], ["O", "4i", 0.4843, 0, 0.1215]], "relaxed_in": "r²SCAN", "starting_structure": "a calculated one from the Materials Cloud three-dimensional crystals database, as copied in the data set Massive Atomic Diversity"}, "ground_state": {"method": "r²SCAN", "program": "our DFT code", "energy_above_hull_meV_per_atom": 28, "magnetic_order": "none"}, "run_times": {"this_property": ["Our DFT code, r²SCAN single point with density of states (30 atoms, 147 k-points, 1,125-point k-mesh for the density of states): 2.8 min on 16 vCPUs (AMD EPYC)."]}}